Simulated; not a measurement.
{"formula": "CoBPO4(OH)2", "space_group": "P3_121", "property": "dielectric response", "method": {"name": "r²SCAN+U (U = 2.3 eV on Co) finite displacements for the vibrations and the Born charges, by forces and Berry phases, and HSE06 perturbation theory for the electronic permittivity, at 0 K, in its magnetic order", "program": "dft", "known_error": "In our tests of this method on magnetic insulators in which HSE06 gave a value, most of them with a U, the electronic permittivity was typically 5% from the measured one (12 crystals, whose mean errors reached 10%), and the static one typically 7% (15, many measured at room temperature, whose mean errors reached 21%), but no tested crystal was molecular or hydrogen-bonded."}, "notes": ["Perturbation theory here doesn't take r²SCAN with spin, so the electronic permittivity is HSE06's, on the same structure.", "Harmonic stretches of bonds to H lie several per cent above the real ones.", "Any group that turns in the real crystal, and would add to the static permittivity, is held here in one orientation.", "The indices and the reflectance, at normal incidence, hold well below the gap and above the vibrations, and the polarisability is by Clausius and Mossotti's relation. A single permittivity is a mean over directions, and the single index and the reflectance follow from the mean electronic permittivity. The principal indices are listed lowest first, and the birefringence is their spread.", "Tensors have x along a and y in the plane of a and b, and a Born tensor is that of the atom at its site's listed position, with a row for each direction of the field. An element's sites are numbered in the structure's order.", "The listed frequencies are harmonic, at Γ and transverse, with each degenerate set given once. Stability away from Γ wasn't calculated.", "The static permittivity is for a cell that keeps its shape, so it leaves out any part from a piezoelectric strain.", "The remaining notes are on the crystal's structure and ground state.", "In our tests on oxides, the gap in r²SCAN with a U missed measured ones by 0.5 eV on average, and was about as often too wide as too narrow.", "r²SCAN+U can choose the wrong magnetic order, or give one to a crystal that really has none."], "caution": "The crystal's structure or ground state is in some doubt; see the notes after the results.", "values": {"static_permittivity": 6.34, "electronic_permittivity": 2.71, "ionic_permittivity": 3.63, "refractive_index": 1.65, "principal_refractive_indices": [1.633, 1.633, 1.668], "birefringence": 0.035, "reflectance_below_the_gap": 0.059, "electronic_polarisability_Å3_per_formula_unit": 8.85, "static_permittivity_tensor": [[6.22, 0, 0], [0, 6.22, 0], [0, 0, 6.57]], "electronic_permittivity_tensor": [[2.67, 0, 0], [0, 2.67, 0], [0, 0, 2.78]], "born_charges_e": [{"site": "Co1", "mean": 2.26, "tensor": [[2.21, 0, 0], [0, 2.19, 0.08], [0, 0.07, 2.4]]}, {"site": "Co2", "mean": 2.34, "tensor": [[2.54, 0, 0], [0, 2.13, 0.01], [0, -0.01, 2.33]]}, {"site": "H1", "mean": 0.51, "tensor": [[0.4, 0.01, 0.05], [0.01, 0.51, -0.15], [0.03, -0.11, 0.61]]}, {"site": "H2", "mean": 0.59, "tensor": [[0.37, -0.03, -0.06], [-0.02, 0.34, 0.17], [-0.09, 0.09, 1.05]]}, {"site": "B", "mean": 2.62, "tensor": [[2.47, 0, -0.37], [0.09, 2.91, 0.36], [0.08, -0.02, 2.48]]}, {"site": "P", "mean": 3.66, "tensor": [[3.6, -0.19, 0.15], [0.09, 3.67, 0.04], [-0.16, -0.22, 3.72]]}, {"site": "O1", "mean": -1.7, "tensor": [[-1.56, 0.31, 0.42], [0.37, -1.23, -0.22], [0.52, -0.17, -2.29]]}, {"site": "O2", "mean": -1.75, "tensor": [[-1.36, -0.53, -0.41], [-0.59, -2.35, -0.64], [-0.43, -0.55, -1.54]]}, {"site": "O3", "mean": -1.69, "tensor": [[-1.89, -0.26, -0.52], [-0.22, -1.14, -0.03], [-0.55, -0.07, -2.02]]}, {"site": "O4", "mean": -1.32, "tensor": [[-1.48, 0.28, 0.4], [0.21, -1.11, -0.1], [0.48, -0.06, -1.37]]}, {"site": "O5", "mean": -1.44, "tensor": [[-0.95, -0.08, -0.07], [-0.02, -1.94, -0.51], [0.06, -0.36, -1.42]]}, {"site": "O6", "mean": -1.79, "tensor": [[-1.5, 0.88, 0.08], [0.82, -2.3, -0.18], [0.01, -0.14, -1.58]]}], "infrared_active_frequencies_cm-1": [84, 92, 113, 129, 129, 134, 145, 150, 155, 158, 164, 178, 180, 182, 193, 200, 206, 212, 221, 225, 225, 235, 253, 264, 267, 282, 291, 300, 304, 312, 327, 348, 352, 355, 364, 385, 392, 410, 415, 434, 438, 459, 460, 476, 491, 495, 503, 520, 528, 533, 541, 544, 549, 565, 570, 583, 594, 605, 610, 627, 640, 643, 698, 717, 723, 797, 812, 842, 931, 931, 934, 987, 1018, 1019, 1032, 1042, 1049, 1056, 1064, 1065, 1078, 1084, 1098, 1100, 1126, 1176, 1184, 1202, 1215, 1275, 1294, 1304, 3540, 3551, 3564, 3707, 3709, 3716], "permittivity_that_each_adds": [0.08, 0.03, 0.01, 0.03, 0.02, 0.03, 0.05, 0.0, 0.03, 0.0, 0.02, 0.1, 0.11, 0.0, 0.01, 0.34, 0.04, 0.13, 0.03, 0.01, 0.02, 0.3, 0.0, 0.0, 0.02, 0.07, 0.0, 0.19, 0.01, 0.08, 0.0, 0.0, 0.02, 0.0, 0.03, 0.01, 0.03, 0.01, 0.0, 0.16, 0.11, 0.0, 0.01, 0.11, 0.0, 0.01, 0.05, 0.02, 0.0, 0.1, 0.03, 0.02, 0.0, 0.0, 0.01, 0.06, 0.04, 0.02, 0.01, 0.0, 0.01, 0.04, 0.0, 0.03, 0.0, 0.07, 0.02, 0.05, 0.06, 0.0, 0.07, 0.08, 0.03, 0.02, 0.09, 0.05, 0.07, 0.01, 0.01, 0.01, 0.0, 0.09, 0.0, 0.04, 0.0, 0.03, 0.0, 0.0, 0.01, 0.0, 0.02, 0.0, 0.01, 0.0, 0.0, 0.0, 0.0, 0.0], "other_optical_frequencies_cm-1": [72, 143, 169, 188, 202, 213, 244, 254, 299, 339, 373, 400, 430, 454, 504, 523, 559, 579, 610, 631, 696, 832, 926, 982, 1040, 1074, 1087, 1126, 1186, 1272, 3543, 3707], "highest_polar_longitudinal_frequency_cm-1": 3719}, "structure": {"cell": {"a": 7.467, "c": 12.713}, "sites": [["Co", "3a", 0.1346, 0, "1/3"], ["Co", "3b", 0.2387, 0, "5/6"], ["H", "6c", 0.1073, 0.6437, 0.333], ["H", "6c", 0.27, 0.5669, 0.0776], ["B", "6c", 0.2586, 0.5675, 0.5421], ["P", "6c", 0.0691, 0.3202, 0.9046], ["O", "6c", 0.0247, 0.2158, 0.3302], ["O", "6c", 0.0765, 0.4732, 0.4716], ["O", "6c", 0.0901, 0.8823, 0.4865], ["O", "6c", 0.1682, 0.7554, 0.2826], ["O", "6c", 0.2142, 0.5514, 0.1483], ["O", "6c", 0.2468, 0.7295, 0.607]], "relaxed_in": "r²SCAN+U (U = 2.3 eV on Co)", "starting_structure": "a measured one from the Crystallography Open Database"}, "ground_state": {"method": "r²SCAN+U", "program": "dft", "energy_above_hull_meV_per_atom": 0, "magnetic_order": "ferromagnetic", "kind_of_order_is_decided_in_this_method": false}, "notes_on_the_results": {"notes": ["Of the 3.63 that the ions add to the mean permittivity, 0.34 comes from the vibration at 200 cm⁻¹ (kinetic energy 54% O and 34% Co) and 0.30 from that at 235 cm⁻¹ (55% O and 38% Co). The lowest vibration that adds 0.1 or more is at 180 cm⁻¹ (47% Co and 45% O), and adds 0.11. The polar vibrations' mean frequency, weighted by what each adds and taken over inverse squares, is 270 cm⁻¹. That leaves out those under 92 cm⁻¹, which together add only 0.08.", "The lowest optical vibration's kinetic energy is 52% O, 27% Co and 14% P, and the highest one's 94% H.", "For comparison, the crystal was relaxed again and calculated wholly in PBEsol, with a U of 3.32 eV on Co. Its volume there is 0.8% smaller. Its gap on the k-mesh is then 3.28 eV. That gives a mean electronic permittivity of 3.02 and a static one of 6.55, with the lowest vibration at 77 cm⁻¹. That relaxation, and any run in PBEsol with phonons or Berry phases, count in this record's times, but not in its values.", "The remaining notes are on the crystal's structure and ground state.", "The magnetic order is undecided, since the lowest states are too close to rank with confidence."]}, "run_times": {"this_property": ["r²SCAN+U finite-difference Γ-point phonons with their ground state (66 atoms, 18 k-points, spin-polarised): 28 min on 16 vCPUs (AMD EPYC).", "r²SCAN+U single point with Berry-phase polarisation, 67 runs (66 atoms, 18 k-points, spin-polarised): 19 s to 2.3 min each on 16 vCPUs, summing to 57 min.", "HSE06 single point (66 atoms, 9 k-points, spin-polarised): 5.4 min on 16 vCPUs (AMD EPYC).", "HSE06 DFPT permittivity and Born charges with their ground state (66 atoms, 9 k-points, further k-points of its own for the field's response, spin-polarised): 15 min on 32 vCPUs (Intel Xeon).", "PBEsol+U single point, 2 runs (66 atoms, 18 k-points, spin-polarised): 67 s to 1.7 min each on 4 vCPUs (Intel Xeon).", "PBEsol+U single point (66 atoms, 75 k-points, spin-polarised): 62 s on 16 vCPUs (Intel Xeon).", "PBEsol+U search for the lowest filling of the orbitals (66 atoms, 9 k-points, spin-polarised, light settings): 9.2 min on 16 vCPUs (Intel Xeon).", "PBEsol+U relaxation (66 atoms, 18 k-points, spin-polarised, 7 steps): 62 s on 16 vCPUs (Intel Xeon).", "PBEsol+U single point with band energies, 3 runs (66 atoms, 75 k-points, spin-polarised): from 31 s (bands at 18 k-points) to 1.7 min (bands at 26 k-points) on 16 vCPUs, summing to 3.0 min.", "PBEsol+U DFPT Γ-point phonons, permittivity and Born charges with their ground state (66 atoms, 18 k-points, spin-polarised): 4.2 h on 16 vCPUs (Intel Xeon).", "Together these used 103 vCPU-hours."]}}